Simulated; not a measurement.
{"formula": "CaMnNiP2", "space_group": "I-4m2", "property": "orbital make-up of the electronic states", "method": {"name": "r²SCAN, with Löwdin's projections of the states", "program": "our DFT code", "known_error": "In our tests on 61 crystals, our DFT code and VASP agreed within 0.05 eV on a centre and 1 point on a share nine times in ten, but another choice of orbitals often changes a share by 10 to 60% of itself, and typically moves a centre by 0.1 eV, or by 0.3 for an early metal's d and 0.7 for a metal's p."}, "notes": ["Our DFT code projects the states on free atoms' orbitals, made orthogonal by Löwdin's method, and our own script averages over energy, so counts and shares are approximate.", "A shell's centre is the mean energy of the middle 80% of its filled states, over all its element's atoms, and its marks are the means around their 10% and 90% points. Its count includes its share of the bonds, so a formally empty shell has one too.", "Energies are from the Fermi level, and states are counted down to −12 eV, or −17 for P 3p. A shell may have gaps between its marks, so its centre is a mean and needn't be a level. Weight in a distant band can pull a mark far out, and the centre too.", "Densities of states are of both spins, and are converged to about 5%, except beside narrow peaks and in dips. Those at the Fermi level are averaged over about 0.1 eV, so beside a steep edge they take in its tail.", "The rest of the states lies in shells that aren't named, such as most elements' outer s, or in no orbital, as between the atoms. Most metals' empty p shells aren't projected on, so their neighbours' counts and shares take in part of that weight.", "The empty d shell of Ca is projected on for the shares, and not for the counts.", "The d shell of Ca is wide enough to take in part of the neighbours' states, so its weight at the Fermi level can be too high.", "The remaining notes are on the crystal's structure and ground state.", "r²SCAN can give a metal moments that are too large, or that the real one lacks, and can choose the wrong order."], "values": {"filled_shells": {"Mn 3d": {"electrons_per_atom": 5.8, "centre_eV": -2.96, "lower_mark_eV": -5.2, "upper_mark_eV": -0.8}, "Ni 3d": {"electrons_per_atom": 8.9, "centre_eV": -2.18, "lower_mark_eV": -4.1, "upper_mark_eV": -0.8}, "P 3p": {"electrons_per_atom": 4.1, "centre_eV": -4.55, "lower_mark_eV": -6.8, "upper_mark_eV": -1.5}}, "states_at_the_fermi_level_per_eV_per_atom": 0.44, "mean_states_per_eV_per_atom_in_ranges_from_the_fermi_level": {"−1.5 to 0 eV": 0.6, "−0.3 to 0 eV": 0.51, "0 to 0.3 eV": 0.31, "0 to 1.5 eV": 0.45}, "shares_at_the_fermi_level_percent": {"Mn 3d": 31, "Ni 3d": 26, "P 3p": 23, "Ca 3d": 9, "the rest": 11}, "states_at_the_fermi_level_per_eV_per_atom_of_its_element": {"Ca 3d": 0.2, "Mn 3d": 0.69, "Ni 3d": 0.56, "P 3p": 0.26}}, "structure": {"cell": {"a": 3.92, "c": 9.918}, "sites": [["Ca", "2a", 0, 0, 0], ["Mn", "2c", 0, 0.5, 0.25], ["Ni", "2d", 0, 0.5, 0.75], ["P", "4e", 0, 0, 0.3764]], "relaxed_in": "r²SCAN", "starting_structure": "a calculated one from the Alexandria database"}, "ground_state": {"method": "r²SCAN", "program": "our DFT code", "energy_above_hull_meV_per_atom": 87, "magnetic_order": "ferromagnetic"}, "notes_on_the_results": {"notes": ["Within 1.5 eV of the Fermi level the density of states, per eV and atom and averaged over about 0.1 eV, is highest (0.85) at the lower end of that range. Within 1.5 eV of the Fermi level it is lowest (0.25) at +0.30 eV."]}, "run_times": {"this_property": ["Our DFT code, r²SCAN single point with density of states, 2 runs (5 atoms, 10×10×10 k-mesh, 18×18×18 k-mesh for the density of states, spin-polarised): 32 to 36 s each on 16 vCPUs (AMD EPYC).", "Of these, the runs added for the analysis of the shells (methods run: r²SCAN) used 9.6 vCPU-minutes.", "Of these, the runs added for the analysis of the Fermi level (methods run: r²SCAN) used 8.5 vCPU-minutes.", "A calculation may also rest on runs that weren't added for it."]}}